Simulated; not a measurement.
{"formula": "YFeBC", "space_group": "P4/nmm", "property": "relaxed structure and formation energy", "method": {"name": "r²SCAN", "program": "dft", "known_error": "On magnetic metals in our tests, it missed measured formation enthalpies by 0.08 eV per atom and volumes by 2% on average. Its competing phases and elements may have used any of our builds. Put on one zero, their energies agreed within 0.13 meV per atom in nine of ten, but about one magnetic run in fifty ended in another state."}, "notes": ["A learned potential took the relaxation's first steps, and DFT finished it. No distortion of lower symmetry was looked for, except any that an order of spins or orbitals brings, so the crystal may be unstable against one.", "The hull is built from a list of measured and predicted phases of these elements, in the same method. Most of those were relaxed by a learned potential and then loosely by DFT, which in a few left the potential's cell as it was.", "In our tests the cohesive energies of 22 transition metals missed by 0.4 eV per atom on average, and a compound carries its elements' errors in proportion.", "The states at the Fermi level are averaged over about 0.1 eV.", "Our list of phases has no other structure of this formula, so none was compared.", "r²SCAN puts the magnetic metals Cr, Fe and Co too low in energy beside many of their compounds, so one that has been made can seem unstable, most of all where that element is among its competing phases. In our tests, the formation energies of CoSb, Co₂P, Zr₂Co, HfCo₂, FeGe, FeSi and Cr₃Si lay about 0.1 to 0.2 eV per atom above measured ones, but those of Pt's alloys with Cr or Fe (CrPt₃, FePt, FePt₃ and Fe₃Pt) lay about as far below.", "r²SCAN can give a metal moments that are too large, or that the real one lacks, and can choose the wrong order."], "caution": "Some of these results are doubtful; see the notes after them.", "structure": {"origin_choice": 2, "cell": {"a": 3.532, "c": 8.037}, "sites": [["Y", "2c", 0.25, 0.25, 0.34], ["Fe", "2a", 0.75, 0.25, 0], ["B", "2c", 0.25, 0.25, 0.827], ["C", "2c", 0.25, 0.25, 0.6446]], "relaxed_in": "r²SCAN", "before_relaxation": {"source": "a calculated one from the Alexandria database", "space_group": "P4/nmm", "origin_choice": 2, "cell": {"a": 3.534, "c": 7.954}, "sites": [["Y", "2c", 0.25, 0.25, 0.3387], ["Fe", "2a", 0.75, 0.25, 0], ["B", "2c", 0.25, 0.25, 0.8348], ["C", "2c", 0.25, 0.25, 0.6473]]}}, "values": {"formation_energy_eV_per_atom": -0.402, "energy_above_hull_meV_per_atom": 61, "cohesive_energy_eV_per_atom": 6.05, "band_gap_eV": 0.0, "states_at_fermi_level_per_eV_per_atom": 0.43, "unenhanced_sommerfeld_coefficient_mJ_per_K2_per_mol_of_atoms": 1.02, "density_g_per_cm3": 5.55, "volume_Å3_per_atom": 12.53, "magnetic_order": "ferromagnetic", "kind_of_order_is_decided_in_this_method": false, "net_moment_μB_per_formula_unit": 2.17, "dimensions_of_bonding": 3, "is_polar": false, "nearest_neighbours_Å": {"B–C": 1.47, "Fe–B": 2.25, "Y–C": 2.45}, "neighbours": {"Y": "5 C (1 at 2.45 and 4 at 2.50 Å), 4 B at 2.84 Å, 4 Fe at 3.25 Å and 8 Y (4 at 3.53 and 4 at 3.59 Å)", "Fe": "4 B at 2.25 Å, 4 Fe at 2.50 Å and 4 Y at 3.25 Å [FeB₄ tetrahedron, angles 104 to 112°]", "B": "1 C at 1.47 Å, 4 Fe at 2.25 Å and 4 Y at 2.84 Å", "C": "1 B at 1.47 Å and 5 Y (1 at 2.45 and 4 at 2.50 Å)"}, "lowest_mixture_of_other_formulas": [{"formula": "Y4B3C4", "space_group": "P-1", "share_of_atoms": 0.688, "formation_energy_eV_per_atom": -0.607, "structure_is_by_analogy": true}, {"formula": "Fe2B", "space_group": "I4/mcm", "share_of_atoms": 0.188, "formation_energy_eV_per_atom": -0.243, "structure_is_from": "the Materials Project"}, {"formula": "Fe", "share_of_atoms": 0.125}], "energy_above_that_mixture_meV_per_atom": 61}, "notes_on_the_results": {"notes": ["Through its 5 C, Y shares edges with 8 Y, and corners with 4 Y (Y–C–Y 174°). That count leaves out Fe and B.", "The formation energy is relative to hcp Y (ferromagnetic in r²SCAN, unlike the real metal; the moments lower that metal by about 40 meV per Y atom), ferromagnetic bcc Fe, α-rhombohedral B and graphite.", "The magnetic order is undecided, since the lowest states are too close to rank with confidence."]}, "run_times": {"relaxation_and_ground_state": ["The learned potential PET-OMat, first guess at the structure, which DFT may not use (8 atoms): 15 s on 4 vCPUs (Intel Xeon).", "r²SCAN single point, 11 runs (8 atoms): from 7 s (100 k-points, spin-polarised) to 23 s (1,024 k-points, spin-polarised) on 4 vCPUs, summing to 2.3 min.", "r²SCAN single point, 14 runs (spin-polarised): from 9 s (16 atoms, 256 k-points, light settings) to 53 s (32 atoms, 256 k-points) on 16 vCPUs, summing to 4.6 min.", "r²SCAN relaxation, 8 runs (spin-polarised): from 11 s (8 atoms, 384 k-points, 7 steps) to 59 s (32 atoms, 96 k-points, 7 steps) on 16 vCPUs, summing to 4.5 min.", "r²SCAN single point (8 atoms, 432 k-points, spin-polarised, light settings): 29 s on 4 vCPUs (AMD EPYC).", "r²SCAN single point (16 atoms, 256 k-points, spin-polarised, light settings): 9 s on 16 vCPUs (Intel Xeon).", "r²SCAN single point with band energies (8 atoms, 1,024 k-points, bands at 214 k-points, spin-polarised): 38 s on 16 vCPUs (Intel Xeon).", "Together these used 2.9 vCPU-hours."]}}